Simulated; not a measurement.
{"formula": "ScCo2", "space_group": "Fd-3m", "property": "relaxed structure and ground state", "method": {"name": "rev-vdW-DF2", "program": "VASP 6.6.1", "in_general": "The crystal is relaxed with density functional theory in VASP, a plane-wave PAW code, using rev-vdW-DF2, a nonlocal van der Waals functional, with spin. DFT starts from a learned potential's guess (PET-MAD or PET-OMat) where that lies near the starting structure, and from the starting structure too where the guess goes far. A few collinear magnetic orders are tried wherever a moment survives, and the relaxation keeps the starting symmetry unless such an order lowers it. All this is at 0 K, for perfectly ordered crystals, without zero-point energy, spin–orbit coupling or a Hubbard U. VASP gives the energies, forces and stresses, and our own optimiser moves the atoms and the cell, with the stress corrected for the finite cutoff.", "caveats": ["This functional's exchange is a GGA's, which makes a magnetic insulator's gap far too narrow, or closes it. In our test rev-vdW-DF2 gave NiCl₂ 1.0 eV, where HSE06 gave 4.2."]}, "notes": ["This functional's exchange is a GGA's, which makes a magnetic insulator's gap far too narrow, or closes it. In our test rev-vdW-DF2 gave NiCl₂ 1.0 eV, where HSE06 gave 4.2."], "structure": {"origin_choice": 2, "cell": {"a": 6.828}, "sites": [["Sc", "8a", 0.125, 0.125, 0.125], ["Co", "16d", 0.5, 0.5, 0.5]], "relaxed_in": "rev-vdW-DF2", "starting_structure": "a measured one from the Crystallography Open Database", "before_relaxation": {"space_group": "Fd-3m", "origin_choice": 2, "cell": {"a": 6.89}, "sites": [["Sc", "8a", 0.125, 0.125, 0.125], ["Co", "16d", 0.5, 0.5, 0.5]]}}, "values": {"volume_Å3_per_atom": 13.26, "density_g_per_cm3": 6.8, "formation_energy_eV_per_atom": -0.382, "band_gap_eV": 0.0, "magnetic_order": "ferromagnetic", "net_spin_moment_μB_per_formula_unit": 1.62, "largest_atomic_spin_moment_μB": 1.0}, "measured": ["Measured at an unlisted temperature: a = 6.890 Å (Voprosy Teorii i Primeneniya Redkozem Metal., Akad. Nauk SSSR 1983, 153, 1964; COD 1524430). The relaxed volume is 2.7% smaller."], "notes_on_the_results": {"notes": ["Relaxed ScCo₂: space group Fd-3m, 6 atoms in the primitive cell, 13.26 Å³ per atom, 6.80 g/cm³", "Neighbours: Sc has 12 Co at 2.83 Å and 4 Sc at 2.96 Å. Co has 6 Co at 2.41 Å and 6 Sc at 2.83 Å [icosahedron].", "Formation energy: −0.382 eV per atom, from hcp Sc (space group P6_3/mmc) and ferromagnetic hcp Co (space group P6_3/mmc).", "Magnetism: undecided, since the lowest states are too close to rank with confidence. One has no moments, and the results here are for another, which is ferromagnetic, with a net moment of 1.62 μB per formula unit (μ₀M = 0.474 T). The moments within atomic spheres, whose radii are about 0.4 of each atom's shortest bond and so grow with it, are Sc −0.20, Co 1.00 μB.", "This is the lowest state found from six collinear starts. On the structure relaxed from parallel spins, rougher runs with fewer k-points give the states these energies in meV per Co, by the share of Co–Co pairs that are opposed: parallel, 0; half at 4.18 Å (0.6 μB on only 3/4 of the Co), +5.7; no moments, +6.6. With each relaxed and with the full k-points, the best other state lies 2.2 meV per Co higher.", "Band gap (rev-vdW-DF2): none, so it is a metal. The density of states at the Fermi level, averaged over about 0.1 eV, is 1.04 per eV per atom. Its spin polarisation is 28%, in favour of the minority spin."]}, "run_times": {"this_calculation": ["VASP, rev-vdW-DF2 single point, 12 runs: from 39 s (6 atoms, 4×4×4 k-mesh, spin-polarised, light settings) to 7.4 min (12 atoms, 256 k-points, spin-polarised) on 16 vCPUs, summing to 34 min.", "The learned potential PET-OMat, finite-difference Hessian to precondition DFT's relaxation, 3 runs: from 8 s (6 atoms) to 9 s (12 atoms) on 4 vCPUs (AMD EPYC), summing to 26 s.", "VASP, rev-vdW-DF2 relaxation, 3 runs: from 1.9 min (6 atoms, 6×6×6 k-mesh, 3 steps) to 52 min (12 atoms, 108 k-points, spin-polarised, 8 steps) on 16 vCPUs (AMD EPYC), summing to 61 min.", "VASP, rev-vdW-DF2 single point with band energies (6 atoms, 8×8×8 k-mesh, bands at 68 k-points, spin-polarised): 2.8 min on 16 vCPUs (AMD EPYC).", "Together these used 26 vCPU-hours."]}}